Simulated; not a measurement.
{"formula": "Cu2HgO4", "space_group": "I4_1/a", "property": "lattice thermal conductivity", "of": {"temperature_K": 300}, "method": {"name": "the phonons' Boltzmann equation with three-phonon, four-phonon and isotope scattering, and wave-like tunnelling between branches, on forces from r²SCAN", "program": "The DFT code, phono3py 4.13 and FourPhonon 1.3, with our own scripts for the force constants", "known_error": "In our test of r²SCAN near 300 K on 44 crystals that are bonded in three dimensions, it lay typically 13% above single crystals' measured values and 50% above polycrystals', and one in ten was off by a factor of 2."}, "notes": ["The crystal is taken as perfectly ordered, and any mixing of its elements on one kind of site, as in a solid solution, would usually lower the conductivity, and greatly if their masses differ widely.", "The conductivity is a mean over directions, for the perfect lattice as it is at 0 K, whether or not that survives to this temperature.", "The force constants were fitted to the forces in 100 randomly displaced supercells, with Born charges found by perturbation theory with r²SCAN.", "The strongest bonds set the cubic forces' share, which says little of a loosely held atom.", "The carriers' medians are weighted by the heat that each mode carries, and that of the free path needn't be the product of the other two. These medians follow whichever modes still carry the heat, so more scattering can raise them.", "Branches are counted from the lowest at each wavevector.", "The phonons' mesh has 490 wavevectors, and a listed mode's share of the heat is that of all its equivalent wavevectors together. The modes nearest Γ also stand for the longer waves that the mesh misses, so their shares, and those of the lowest frequencies, depend on the mesh.", "Tunnelling between branches is in the conductivity, and is left out of the shares of the heat and of the medians.", "The grains' walls are taken to scatter every phonon. The values by axis within one grain have the bulk crystal's tunnelling.", "Wavevectors q are in the reciprocal axes of the conventional cell.", "The values leave out spin–orbit coupling."], "caution": "The crystal's structure or ground state is in some doubt; see the notes after the results.", "values": {"conductivity_W_per_m_K": 5.4, "conductivity_by_axis_W_per_m_K": {"a": 4.8, "b": 4.8, "c": 6.6}, "isotopically_pure_conductivity_W_per_m_K": 5.4, "conductivity_in_100_nm_grains_W_per_m_K": 3.6, "conductivity_by_axis_within_one_100_nm_grain_W_per_m_K": {"a": 3.2, "b": 3.2, "c": 4.5}, "frequency_below_which_heat_is_carried_in_100_nm_grains_cm-1": {"50%": 61, "90%": 280}, "percent_of_heat_by_the_lowest_three_branches_in_100_nm_grains": 60, "lattice_thermal_diffusivity_mm2_per_s": 1.9, "isochoric_heat_capacity_MJ_per_m3_K": 2.9, "heat_carriers": {"median_free_path_nm": 40, "median_speed_km_per_s": 2.2, "median_lifetime_ps": 16, "percent_of_heat_capacity_that_carries_half_the_heat": 0.76}, "frequency_below_which_heat_is_carried_cm-1": {"50%": 47, "90%": 217}, "percent_of_heat_by_frequency_cm-1": {"0 to 50": 51, "50 to 100": 26, "100 to 150": 6, "150 to 200": 5, "200 to 250": 3, "250 to 300": 3, "300 to 350": 2, "over 350": 4}, "percent_of_heat_by_branch": {"1": 30, "2": 24, "3": 19, "4": 2, "5": 1, "6": 2, "7 to 42": 22}, "modes_that_carry_the_most_heat": [{"branch": 2, "at": "q = (1/7, 0, 0)", "equivalent_wavevectors": 4, "frequency_cm-1": 21, "speed_km_per_s": 2.4, "lifetime_ps": 120, "percent_of_heat": 6.1}, {"branch": 3, "at": "q = (1/7, 0, 0)", "equivalent_wavevectors": 4, "frequency_cm-1": 37, "speed_km_per_s": 4.3, "lifetime_ps": 34, "percent_of_heat": 5.4}, {"branch": 3, "at": "q = (1/7, 0, 1/5)", "equivalent_wavevectors": 8, "frequency_cm-1": 54, "speed_km_per_s": 4.6, "lifetime_ps": 18, "percent_of_heat": 5.0}, {"branch": 1, "at": "q = (0, 0, 1/5)", "equivalent_wavevectors": 2, "frequency_cm-1": 18, "speed_km_per_s": 2.5, "lifetime_ps": 160, "percent_of_heat": 3.3}, {"branch": 2, "at": "q = (0, 0, 1/5)", "equivalent_wavevectors": 2, "frequency_cm-1": 18, "speed_km_per_s": 2.5, "lifetime_ps": 160, "percent_of_heat": 3.3}, {"branch": 1, "at": "q = (1/7, 0, 1/5)", "equivalent_wavevectors": 8, "frequency_cm-1": 23, "speed_km_per_s": 2.3, "lifetime_ps": 47, "percent_of_heat": 3.3}, {"branch": 1, "at": "q = (1/7, 1/7, 1/5)", "equivalent_wavevectors": 8, "frequency_cm-1": 28, "speed_km_per_s": 2.3, "lifetime_ps": 38, "percent_of_heat": 2.4}, {"branch": 3, "at": "q = (1/7, 1/7, 1/5)", "equivalent_wavevectors": 8, "frequency_cm-1": 63, "speed_km_per_s": 3.9, "lifetime_ps": 11, "percent_of_heat": 2.1}], "heat_capacity_weighted_anharmonic_linewidth_percent_of_frequency": 1.8, "cubic_forces_at_classical_thermal_displacements_percent_of_harmonic": 15, "four_phonon_percent_of_heat_carrying_phonons_scattering": 8, "tunnelling_percent_of_conductivity": 6}, "structure": {"origin_choice": 2, "cell": {"a": 5.762, "c": 9.348}, "sites": [["Cu", "8c", 0, 0, 0], ["Hg", "4b", 0, 0.25, 0.625], ["O", "16f", 0.1367, 0.0211, 0.824]], "relaxed_in": "r²SCAN", "starting_structure": "a calculated one, made by putting other elements into a structure from the Materials Project or the Crystallography Open Database and relaxing it with the learned potential PET-OMat"}, "ground_state": {"method": "r²SCAN", "program": "dft", "energy_above_hull_meV_per_atom": 0, "magnetic_order": "none"}, "notes_on_the_results": {"notes": ["The conductivity would be 8% higher without four-phonon scattering, and unchanged in the relaxation-time approximation.", "Our own correction for the longest sound waves, which phono3py's mesh samples poorly, gives 15% of the conductivity.", "Tunnelling isn't calculated again for the mean values without four-phonon scattering, with one isotope of each element and in grains, but is held at 0.35 W/(m K).", "By the fitted force constants, the lowest optical mode at Γ is 91 cm⁻¹, moving the atoms mostly perpendicular to c, with 99% of its kinetic energy on Hg; and the lowest mode of the waves that double the cell, at q = (1/2, 0, 1/2), is 60 cm⁻¹, moving the atoms mostly perpendicular to c, with 83% of its kinetic energy on Hg.", "A separate calculation of its harmonic spectrum, by frozen waves, found no imaginary mode at its own wavevectors.", "The remaining notes are on the crystal's structure and ground state.", "Learned potentials relaxed some other structures of this formula and put them higher, and DFT didn't calculate them, so one may still be lower.", "In r²SCAN, a gap as narrow as this crystal's is often half the real one, or less."]}, "run_times": {"this_property": ["Drawing of randomly displaced supercells: 2 s on 4 vCPUs (AMD EPYC).", "r²SCAN single point, 104 runs: from 19 s (42 atoms, 32 k-points) to 3.5 min (70 atoms, 72 k-points) on 16 vCPUs (AMD EPYC), summing to 80 min.", "r²SCAN DFPT permittivity and Born charges with their ground state (14 atoms, 245 k-points, further k-points of its own for the field's response): 26 s on 16 vCPUs (AMD EPYC).", "phono3py and FourPhonon, phonon Boltzmann transport with three-phonon scattering and randomly sampled four-phonon processes, after a fit of force constants to given forces (14 atoms, 490 three-phonon q-points): 5.2 min on 16 vCPUs (AMD EPYC).", "Together these used 23 vCPU-hours."]}}